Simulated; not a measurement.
{"formula": "Na5Hf2F13", "space_group": "C2/m", "property": "point defect", "of": {"defect": "Hf on Na's site", "site": ["Na", "2a", 0, 0, 0]}, "method": {"name": "HSE06 supercell at one k-point, with the atoms held where r²SCAN left them after a search in PBEsol, and corrected for its size", "program": "VASP 6.6.1, with our DFT code for the band gap and the permittivities, and pydefect 0.10.1 for the correction"}, "notes": ["VASP then ran HSE06 on six of the defect's structures and on the perfect cell, with the atoms held. Those are the states that were stable in r²SCAN or might become so, with any other spin that lay lowest in PBEsol but that neither of the two could hold, and the hybrid hasn't tested any other charge. The valence-band top is the perfect cell's highest level, moved by r²SCAN's step from its k-point to the true top, and the gap of 9.0 eV is HSE06's by our DFT code. These values leave out spin–orbit coupling, which hardly changes the ground state's gap.", "Each charge's spin was chosen at a k-point that splits degenerate levels, and in PBEsol unless another came close there, so a higher one may be the true one. Only the nearest neighbours are listed, so longer bonds may be left out.", "The remaining notes are on the crystal's structure and ground state.", "The gap of a halide in r²SCAN is typically 25 to 35% too narrow, by our tests."], "caution": "Some of these results are doubtful; see the notes after them.", "values": {"host_band_gap_eV": 9.02, "stable_charges": [3, 2, 1, 0, -1], "transition_levels": [{"charges": "+3/+2", "above_valence_band_eV": 5.82, "below_conduction_band_eV": 3.2}, {"charges": "+2/+1", "above_valence_band_eV": 6.69, "below_conduction_band_eV": 2.33}, {"charges": "+1/0", "above_valence_band_eV": 7.27, "below_conduction_band_eV": 1.75}, {"charges": "0/-1", "above_valence_band_eV": 8.03, "below_conduction_band_eV": 0.99}]}, "structure": {"cell": {"a": 11.526, "b": 5.476, "c": 8.376, "beta": 97.25}, "sites": [["Na", "2a", 0, 0, 0], ["Na", "4i", 0.164, 0, 0.4278], ["Na", "4i", 0.2777, 0, 0.8456], ["Hf", "4i", 0.4268, 0, 0.2558], ["F", "2d", 0, 0.5, 0.5], ["F", "8j", 0.0619, 0.2618, 0.2498], ["F", "8j", 0.1337, 0.2741, 0.9303], ["F", "8j", 0.1814, 0.2624, 0.6429]], "relaxed_in": "r²SCAN", "starting_structure": "a measured one from the Crystallography Open Database"}, "ground_state": {"method": "r²SCAN", "program": "our DFT code", "energy_above_hull_meV_per_atom": 0, "magnetic_order": "none"}, "notes_on_the_results": {"notes": ["Charges from +3 to −3 were calculated, in a supercell of 60 atoms whose images lie 9.9 Å apart. There, at one mean-value k-point, away from Γ, VASP relaxed 34 defect structures with PBEsol, and then, with r²SCAN, the best at each charge that the defect held. A relaxation stops, often at its first step in the second functional, once it is predicted to gain under 4 meV more in the first or 8 meV in the second, and that gain is counted. One that runs out of steps may have up to 50 meV left. The size correction (after Kumagai and Oba) uses a static permittivity of 5.8 to 6.8 by axis. Of three sites it is on the one that is lowest at a charge of +3, by 0.20 and 0.22 eV in PBEsol. Its other charges were started only there, and on another site its levels may differ.", "As the Fermi level rises through the gap, the defect's charge goes from +3 to +2, then +1, then 0, then −1. (+3/+2) lies 5.82 eV above the valence-band top and 3.20 eV below the conduction-band bottom. (+2/+1) lies 6.69 eV above the valence-band top and 2.33 eV below the conduction-band bottom. (+1/0) lies 7.27 eV above the valence-band top and 1.75 eV below the conduction-band bottom. (0/−1) lies 8.03 eV above the valence-band top and 0.99 eV below the conduction-band bottom.", "Counting from the valence-band top, the study from r²SCAN's energies, in the same gap, has (+3/+2) at 5.79 eV; (+2/+1) at 6.57 eV; (+1/0) at 7.13 eV; (0/−1) at 7.96 eV; (−1/−2) at 8.98 eV.", "At a charge of +3, it has 8 F at 2.05 to 2.21 Å, where Na had 8 F at 2.28 to 2.56 Å. At a charge of +2, with one unpaired electron and 94% of the atoms' spin on one Hf, it has 8 F at 2.15 to 2.33 Å, where Na had 8 F at 2.28 to 2.56 Å. At a charge of +1, it has 6 F at 1.96 to 2.35 Å, where Na had 8 F at 2.28 to 2.56 Å (of which 2 F are now 3.09 to 3.50 Å away), and lies 0.6 Å off the site, and one F atom has moved 2.2 Å off its site. At a charge of 0, with one unpaired electron and 77% of the atoms' spin on two Hf, it has 6 F at 1.99 to 2.36 Å, where Na had 8 F at 2.28 to 2.56 Å (of which 2 F are now 3.31 to 3.50 Å away), and lies 0.7 Å off the site, and one F atom has moved 2.2 Å off its site. At a charge of −1, it has 5 F at 2.01 to 2.26 Å, where Na had 8 F at 2.28 to 2.56 Å (of which 3 F are now 2.48 to 3.57 Å away), and lies 0.8 Å off the site, and one F atom has moved 2.3 Å off its site.", "At a charge of −3 at least one starting structure didn't settle, or rearranged the whole cell, and is left out. Where Hf has a partly filled d or f shell, its levels are less sure, since its structures and spins come from semilocal functionals, and a hybrid too can misplace such a shell.", "In the study in r²SCAN, the last electron at a charge of −1 is bound hardly more deeply, if at all, than one that traps itself in the perfect crystal, which gains 1.27 eV with its self-interaction avoided. So it may belong or pass to the host, and that charge may not be stable. HSE06 often makes so wide a gap too narrow, by a few tenths of an eV or, in the widest, by over 2 eV, so levels may lie further from one edge or both than is given, and one just inside the true gap may be missed."], "on_the_method": {"known_error": "This sort of defect wasn't checked systematically, but donors' levels deeper than 0.1 eV were 0.3 eV from measured ones on average, and anion vacancies' 0.5 eV."}}, "run_times": {"this_property": ["Our DFT code, r²SCAN single point (20 atoms, 36 k-points): 10 s on 4 vCPUs (Intel Xeon).", "Our DFT code, HSE06 single point with band energies (20 atoms, 30 k-points, bands at 2 k-points): 86 s on 16 vCPUs (Intel Xeon).", "Our DFT code, r²SCAN single point with band energies (20 atoms, 72 k-points, bands at 4 k-points): 13 s on 4 vCPUs (Intel Xeon).", "Our DFT code, r²SCAN DFPT Γ-point phonons, permittivity and Born charges with their ground state (20 atoms, 36 k-points, further k-points of its own for the field's response): 45 s on 16 vCPUs (Intel Xeon).", "pydefect, finite-size charge corrections, 43 runs: 1 to 3 s each on 4 vCPUs (AMD EPYC), summing to 92 s.", "Its runs, timed or not, include those on the perfect crystal, and the semilocal search for the defect's structures."]}}